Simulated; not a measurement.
{"formula": "Cr6FeRh5", "space_group": "Immm", "property": "electric field gradients and quadrupole couplings", "method": {"name": "r²SCAN", "program": "dft", "known_error": "In our tests on 74 crystals, none a known magnet or with a U, 83 quadrupole couplings lay typically 10% from the measured ones, but small ones can be far off, and in four salts with nearly degenerate d orbitals Fe's Mössbauer splittings were mostly 1.6 to 3 times too large."}, "notes": ["The gradients are for atoms at rest. Vzz is the tensor's principal value of largest size. A coupling is the size of eQVzz/h, for the isotope's tabulated quadrupole moment Q (Stone, IAEA, INDC(NDS)-0833, 2021). A site's number counts its element's sites in the structure's order.", "The gradients are those of the magnetic state, whose order, uneven filling of the orbitals or slight distortion can give a site a gradient or an asymmetry that the structure's symmetry forbids. Where it makes a site's atoms differ, the largest is given. An NQR line leaves out the hyperfine field of that order, which would split it.", "The remaining notes are on the crystal's structure and ground state.", "r²SCAN puts the magnetic metals Cr, Fe and Co too low in energy beside many of their compounds, so one that has been made can seem unstable, most of all where that element is among its competing phases.", "r²SCAN can give a metal moments that are too large, or that the real one lacks, and can choose the wrong order.", "r²SCAN's large moments on Cr made several metals' volumes over 5% too large in our tests."], "caution": "Some of these results are doubtful; see the notes after them.", "structure": {"cell": {"a": 3.85, "b": 7.622, "c": 11.09}, "sites": [["Cr", "4g", 0, 0.2667, 0], ["Cr", "8l", 0, 0.2462, 0.3334], ["Fe", "2b", 0, 0.5, 0.5], ["Rh", "2c", 0.5, 0.5, 0], ["Rh", "4i", 0, 0, 0.1502], ["Rh", "4j", 0.5, 0, 0.3254]], "relaxed_in": "r²SCAN", "starting_structure": "a calculated one from the Alexandria database"}, "values": {"sites": {"Cr1": {"Vzz_1e21_V_per_m2": 1.57, "asymmetry": 0.77, "Vzz_axis": "along a", "isotope": "53Cr", "quadrupole_coupling_size_MHz": 5.69, "highest_NQR_line_MHz": 3.11}, "Cr2": {"Vzz_1e21_V_per_m2": 0.91, "asymmetry": 0.91, "Vzz_axis": "at 52° to its shortest bond (to Rh)", "isotope": "53Cr", "quadrupole_coupling_size_MHz": 3.29, "highest_NQR_line_MHz": 1.86}, "Fe": {"Vzz_1e21_V_per_m2": 2.47, "asymmetry": 0.38}, "Rh1": {"Vzz_1e21_V_per_m2": -1.82, "asymmetry": 0.85}, "Rh2": {"Vzz_1e21_V_per_m2": 1.88, "asymmetry": 0.99}, "Rh3": {"Vzz_1e21_V_per_m2": 1.74, "asymmetry": 0.61}}}, "ground_state": {"method": "r²SCAN", "program": "dft", "energy_above_hull_meV_per_atom": 55, "magnetic_order": "antiferromagnetic"}, "notes_on_the_results": {"notes": ["By Löwdin's projections, Cr1's d orbitals hold 5.01 electrons, and dxy + dx²−y² − (dxz + dyz)/2 − dz² is −0.04, with z along the axis of Vzz; Cr2's d orbitals hold 4.97 electrons, and dxy + dx²−y² − (dxz + dyz)/2 − dz² is −0.02, with z along the axis of Vzz. These counts move charge from anions to cations, so they compare only between sites with like neighbours, and to about 0.03 electron. A positive imbalance makes Vzz more positive, but uneven p orbitals, which aren't counted, often outweigh it.", "At Fe, Rh1, Rh2 and Rh3, a coarser mesh of k-points may change the gradient by up to a quarter, or by 0.04 × 10²¹ V/m² where it is small.", "Where the asymmetry is near 1, Vzz's sign and axis say little."]}, "run_times": {"this_property": ["r²SCAN single point with electric field gradients, 2 runs (24 atoms, spin-polarised): 2.6 min (270 k-points) and 7.4 min (576 k-points) on 16 vCPUs (Intel Xeon).", "r²SCAN single point (24 atoms, 270 k-points, spin-polarised): 3.6 min on 16 vCPUs (Intel Xeon).", "Together these used 3.6 vCPU-hours."]}}